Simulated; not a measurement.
{"formula": "C2H6NiO6", "space_group": "P2_1/c", "property": "phonon spectrum", "method": {"name": "harmonic phonons by finite displacements in r²SCAN+U+rVV10", "program": "The DFT code for the forces and phonopy 4.13 for the interpolation, with our own scripts for the force constants and sums", "known_error": "In our tests of r²SCAN on magnetic insulators, mostly with a U, the highest optical frequency at Γ, without any longitudinal shift, was typically 1% from the measured one and at worst 35% (17 crystals), and the entropy, which lacks the spins' part, up to 22% too low (4)."}, "notes": ["The force constants are from frozen waves at 8 distinct wavevectors, on a superlattice that is at least 13 Å across.", "The LO–TO splitting is from Born charges and ε∞ found by perturbation theory with PBEsol+U, on the crystal as relaxed in PBEsol+U, with a U of 6.2 eV on Ni, so the longitudinal modes and the highest frequency are less sure than the rest.", "The optical frequencies at Γ are without the shift of the longitudinal modes.", "The sums over the modes are given whether or not the crystal survives to each temperature, and leave out anharmonicity, thermal expansion and the spins' part.", "An instability between the calculated wavevectors could be missed, as could a weak one to a uniform strain.", "The Debye temperature is that of a Debye spectrum with the same mean frequency, and can lie far from the usual one, which rests on the sound waves.", "The dispersion's lines are in the reciprocal axes of the conventional cell, and run from Γ up to the wave that doubles the primitive cell. A point with * is interpolated, which is least sure for the lowest branches, and can make a real mode imaginary. At ζ = 0 the longitudinal modes have their shift for that direction. Only the lowest and the highest modes are listed, and … stands for the rest.", "Wavevectors q are in the reciprocal axes of the conventional cell.", "The remaining notes are on the crystal's structure and ground state.", "In our tests on oxides of divalent Mn or Ni, the gap in r²SCAN with a U was mostly too narrow, by up to 1.8 eV.", "r²SCAN+U+rVV10 can choose the wrong magnetic order, or give one to a crystal that really has none."], "caution": "The crystal's structure or ground state is in some doubt; see the notes after the results.", "structure": {"cell": {"a": 8.487, "b": 6.891, "c": 9.249, "beta": 98.14}, "sites": [["Ni", "2a", 0, 0, 0], ["Ni", "2d", 0.5, 0, 0.5], ["H", "4e", 0.032, 0.1596, 0.2698], ["H", "4e", 0.1732, 0.0361, 0.6189], ["H", "4e", 0.2023, 0.1054, 0.2325], ["H", "4e", 0.2607, 0.6108, 0.4444], ["H", "4e", 0.286, 0.1112, 0.982], ["H", "4e", 0.4076, 0.7284, 0.7368], ["C", "4e", 0.174, 0.6082, 0.0683], ["C", "4e", 0.4755, 0.2124, 0.2192], ["O", "4e", 0.063, 0.7227, 0.0868], ["O", "4e", 0.0928, 0.1333, 0.1888], ["O", "4e", 0.2159, 0.0196, 0.922], ["O", "4e", 0.2863, 0.6495, -0.003], ["O", "4e", 0.4075, 0.0996, 0.2972], ["O", "4e", 0.4154, 0.2376, 0.5922]], "relaxed_in": "r²SCAN+U+rVV10 (U = 2.4 eV on Ni)", "starting_structure": "a calculated one from the Materials Project"}, "values": {"has_imaginary_modes": false, "highest_frequency_cm-1": 3492, "optical_frequencies_at_gamma_cm-1": [67, 69, 81, 85, 87, 89, 90, 98, 107, 119, 121, 121, 133, 135, 135, 136, 138, 140, 150, 151, 152, 164, 171, 174, 175, 183, 185, 190, 191, 192, 194, 203, 203, 207, 209, 215, 217, 218, 218, 224, 224, 230, 242, 246, 253, 254, 261, 262, 263, 265, 265, 270, 270, 272, 279, 279, 283, 287, 289, 292, 294, 302, 305, 311, 313, 316, 322, 333, 335, 341, 341, 362, 377, 380, 390, 404, 404, 412, 420, 440, 444, 622, 626, 631, 637, 639, 645, 654, 658, 707, 709, 742, 743, 773, 776, 783, 785, 802, 816, 822, 825, 827, 830, 835, 839, 887, 889, 891, 895, 959, 963, 967, 973, 1068, 1068, 1069, 1069, 1075, 1076, 1076, 1077, 1368, 1369, 1369, 1369, 1392, 1393, 1393, 1396, 1397, 1397, 1398, 1402, 1417, 1418, 1419, 1419, 1575, 1576, 1578, 1587, 1594, 1599, 1609, 1645, 1653, 1657, 1657, 1661, 1676, 1679, 1685, 1695, 3028, 3029, 3029, 3030, 3055, 3055, 3055, 3055, 3296, 3299, 3300, 3307, 3322, 3324, 3328, 3353, 3388, 3391, 3391, 3393, 3448, 3451, 3455, 3472], "highest_longitudinal_frequency_at_gamma_cm-1": 3492, "frequencies_at_zone_boundary_cm-1": {"q = (0, 0, 1/2)": [46, 46, 54, 54, 71, 71, 79, 79, 88, 88, 105, 105, 111, 111, 126, 126, 135, 135, 140, 140, 146, 146, 166, 166, 170, 170, 174, 174, 180, 180, 185, 185, 187, 187, 200, 200, 211, 211, 213, 213, 218, 218, 230, 230, 239, 239, 248, 248, 253, 253, 265, 265, 266, 266, 270, 270, 278, 278, 284, 284, 285, 285, 297, 297, 300, 300, 310, 310, 321, 321, 335, 335, 347, 347, 372, 372, 396, 396, 400, 400, 412, 412, 444, 444, 624, 624, 633, 633, 642, 642, 657, 657, 708, 708, 743, 743, 776, 776, 783, 783, 809, 809, 826, 826, 828, 828, 838, 838, 888, 888, 897, 897, 961, 961, 972, 972, 1068, 1068, 1069, 1069, 1076, 1076, 1077, 1077, 1369, 1369, 1369, 1369, 1393, 1393, 1395, 1395, 1397, 1397, 1403, 1403, 1418, 1418, 1419, 1419, 1578, 1578, 1584, 1584, 1600, 1600, 1641, 1641, 1659, 1659, 1661, 1661, 1677, 1677, 1692, 1692, 3029, 3029, 3030, 3030, 3055, 3055, 3055, 3055, 3299, 3299, 3304, 3304, 3323, 3323, 3349, 3349, 3389, 3389, 3399, 3399, 3451, 3451, 3464, 3464], "q = (1/2, 0, 0)": [49, 50, 54, 56, 71, 78, 83, 84, 90, 98, 102, 102, 104, 112, 117, 120, 131, 135, 140, 144, 147, 148, 148, 156, 162, 168, 173, 178, 180, 182, 185, 187, 200, 201, 203, 205, 206, 209, 211, 212, 214, 224, 226, 228, 237, 244, 248, 248, 249, 251, 261, 262, 267, 270, 271, 275, 278, 280, 282, 285, 285, 290, 296, 304, 305, 305, 309, 318, 320, 324, 330, 336, 340, 341, 363, 374, 393, 397, 399, 407, 407, 422, 440, 442, 625, 627, 632, 634, 638, 654, 658, 661, 711, 711, 740, 740, 774, 776, 781, 786, 800, 815, 824, 824, 827, 832, 836, 843, 888, 891, 892, 893, 961, 965, 966, 971, 1068, 1068, 1069, 1069, 1076, 1076, 1077, 1077, 1369, 1369, 1369, 1372, 1392, 1393, 1393, 1396, 1397, 1398, 1401, 1405, 1416, 1419, 1419, 1422, 1574, 1577, 1588, 1592, 1599, 1606, 1617, 1652, 1652, 1655, 1658, 1666, 1678, 1685, 1685, 1686, 3028, 3029, 3029, 3030, 3055, 3055, 3055, 3056, 3296, 3299, 3301, 3306, 3323, 3325, 3338, 3354, 3387, 3389, 3393, 3394, 3451, 3457, 3480, 3484], "q = (1/2, 0, 1/2)": [57, 57, 62, 62, 75, 75, 82, 82, 88, 88, 96, 96, 114, 114, 120, 120, 135, 135, 139, 139, 150, 150, 153, 153, 164, 164, 178, 178, 180, 180, 187, 187, 198, 198, 203, 203, 211, 211, 218, 218, 218, 218, 228, 228, 233, 233, 238, 238, 260, 260, 261, 261, 268, 268, 274, 274, 277, 277, 284, 284, 291, 291, 294, 294, 301, 301, 309, 309, 320, 320, 330, 330, 356, 356, 372, 372, 391, 391, 405, 405, 410, 410, 444, 444, 624, 624, 634, 634, 644, 644, 660, 660, 711, 711, 741, 741, 777, 777, 780, 780, 812, 812, 823, 823, 829, 829, 839, 839, 888, 888, 895, 895, 964, 964, 968, 968, 1068, 1068, 1069, 1069, 1076, 1076, 1077, 1077, 1369, 1369, 1371, 1371, 1393, 1393, 1396, 1396, 1397, 1397, 1401, 1401, 1417, 1417, 1420, 1420, 1574, 1574, 1587, 1587, 1598, 1598, 1650, 1650, 1655, 1655, 1659, 1659, 1682, 1682, 1686, 1686, 3029, 3029, 3030, 3030, 3055, 3055, 3056, 3056, 3298, 3298, 3304, 3304, 3323, 3323, 3349, 3349, 3387, 3387, 3394, 3394, 3457, 3457, 3470, 3470], "q = (0, 1/2, 0)": [58, 58, 65, 65, 74, 74, 84, 84, 100, 100, 106, 106, 112, 112, 119, 119, 141, 141, 146, 146, 152, 152, 158, 158, 161, 161, 168, 168, 177, 177, 180, 180, 188, 188, 197, 197, 204, 204, 210, 210, 221, 221, 231, 231, 244, 244, 246, 246, 253, 253, 257, 257, 270, 270, 272, 272, 276, 276, 290, 290, 292, 292, 295, 295, 300, 300, 308, 308, 326, 326, 330, 330, 344, 344, 368, 368, 393, 393, 399, 399, 420, 420, 443, 443, 630, 630, 639, 639, 649, 649, 656, 656, 721, 721, 740, 740, 778, 778, 788, 788, 814, 814, 822, 822, 830, 830, 834, 834, 889, 889, 892, 892, 960, 960, 972, 972, 1068, 1068, 1069, 1069, 1076, 1076, 1077, 1077, 1369, 1369, 1370, 1370, 1392, 1392, 1396, 1396, 1398, 1398, 1401, 1401, 1418, 1418, 1420, 1420, 1578, 1578, 1581, 1581, 1598, 1598, 1639, 1639, 1649, 1649, 1660, 1660, 1680, 1680, 1681, 1681, 3029, 3029, 3030, 3030, 3055, 3055, 3055, 3055, 3298, 3298, 3316, 3316, 3325, 3325, 3336, 3336, 3390, 3390, 3403, 3403, 3451, 3451, 3461, 3461], "q = (1/2, 1/2, 1/2)": [58, 58, 69, 69, 72, 72, 78, 78, 89, 89, 94, 94, 116, 116, 120, 120, 136, 136, 138, 138, 155, 155, 160, 160, 161, 161, 174, 174, 178, 178, 187, 187, 188, 188, 206, 206, 207, 207, 213, 213, 219, 219, 230, 230, 236, 236, 246, 246, 260, 260, 263, 263, 270, 270, 274, 274, 276, 276, 283, 283, 289, 289, 292, 292, 296, 296, 298, 298, 323, 323, 344, 344, 347, 347, 377, 377, 381, 381, 406, 406, 412, 412, 442, 442, 628, 628, 633, 633, 656, 656, 658, 658, 722, 722, 737, 737, 777, 777, 783, 783, 816, 816, 824, 824, 829, 829, 833, 833, 890, 890, 891, 891, 963, 963, 971, 971, 1068, 1068, 1068, 1068, 1076, 1076, 1077, 1077, 1369, 1369, 1370, 1370, 1393, 1393, 1395, 1395, 1399, 1399, 1400, 1400, 1417, 1417, 1420, 1420, 1575, 1575, 1583, 1583, 1606, 1606, 1642, 1642, 1651, 1651, 1656, 1656, 1680, 1680, 1681, 1681, 3029, 3029, 3030, 3030, 3055, 3055, 3055, 3055, 3302, 3302, 3304, 3304, 3329, 3329, 3339, 3339, 3388, 3388, 3399, 3399, 3453, 3453, 3468, 3468], "q = (1/2, 1/2, 0)": [59, 59, 66, 66, 75, 75, 80, 80, 95, 95, 102, 102, 108, 108, 122, 122, 136, 136, 144, 144, 155, 155, 165, 165, 166, 166, 168, 168, 178, 178, 181, 181, 182, 182, 199, 199, 207, 207, 214, 214, 220, 220, 231, 231, 239, 239, 248, 248, 250, 250, 262, 262, 269, 269, 271, 271, 276, 276, 285, 285, 288, 288, 293, 293, 305, 305, 310, 310, 317, 317, 330, 330, 352, 352, 372, 372, 387, 387, 408, 408, 416, 416, 441, 441, 628, 628, 634, 634, 652, 652, 660, 660, 721, 721, 742, 742, 780, 780, 783, 783, 812, 812, 822, 822, 831, 831, 833, 833, 889, 889, 891, 891, 962, 962, 971, 971, 1068, 1068, 1069, 1069, 1076, 1076, 1077, 1077, 1369, 1369, 1370, 1370, 1392, 1392, 1396, 1396, 1398, 1398, 1401, 1401, 1417, 1417, 1420, 1420, 1573, 1573, 1587, 1587, 1596, 1596, 1644, 1644, 1650, 1650, 1658, 1658, 1679, 1679, 1681, 1681, 3029, 3029, 3029, 3029, 3055, 3055, 3055, 3055, 3298, 3298, 3309, 3309, 3330, 3330, 3337, 3337, 3388, 3388, 3399, 3399, 3453, 3453, 3470, 3470], "q = (0, 1/2, 1/2)": [62, 62, 66, 66, 78, 78, 82, 82, 88, 88, 100, 100, 108, 108, 118, 118, 137, 137, 147, 147, 153, 153, 162, 162, 162, 162, 170, 170, 177, 177, 183, 183, 194, 194, 195, 195, 203, 203, 213, 213, 221, 221, 225, 225, 241, 241, 249, 249, 255, 255, 266, 266, 271, 271, 273, 273, 274, 274, 281, 281, 291, 291, 294, 294, 298, 298, 313, 313, 327, 327, 331, 331, 345, 345, 365, 365, 395, 395, 399, 399, 415, 415, 442, 442, 634, 634, 634, 634, 650, 650, 655, 655, 724, 724, 736, 736, 780, 780, 781, 781, 817, 817, 822, 822, 831, 831, 832, 832, 890, 890, 893, 893, 961, 961, 972, 972, 1068, 1068, 1068, 1068, 1076, 1076, 1076, 1076, 1369, 1369, 1370, 1370, 1393, 1393, 1395, 1395, 1400, 1400, 1400, 1400, 1418, 1418, 1419, 1419, 1577, 1577, 1583, 1583, 1605, 1605, 1634, 1634, 1651, 1651, 1659, 1659, 1680, 1680, 1680, 1680, 3029, 3029, 3029, 3029, 3055, 3055, 3055, 3055, 3302, 3302, 3306, 3306, 3331, 3331, 3336, 3336, 3390, 3390, 3402, 3402, 3455, 3455, 3457, 3457]}, "dispersion_cm-1": {"(ζ, 0, 0)": {"ζ = 0": [0, 0, 0, 68, 69, 82, 85, 87, 89, 90, 98, 107, 119, 121, 122, 133, 135, "…", 3395, 3451, 3455, 3472, 3493], "ζ = 1/4*": [26, 29, 47, 62, 75, 76, 80, 86, 87, 91, 101, 105, 116, 119, 121, "…", 3394, 3451, 3456, 3475, 3489], "ζ = 1/2": [49, 49, 54, 56, 71, 78, 83, 84, 90, 98, 102, 102, 104, 112, 117, "…", 3394, 3451, 3457, 3480, 3484]}, "(0, ζ, 0)": {"ζ = 0": [0, 0, 0, 67, 69, 81, 85, 87, 89, 90, 98, 107, 119, 121, 122, 133, 135, "…", 3414, 3448, 3451, 3456, 3472], "ζ = 1/4*": [32, 38, 48, 73, 74, 76, 78, 87, 91, 98, 102, 104, 116, 117, 126, "…", 3411, 3448, 3454, 3454, 3469], "ζ = 1/2": [58, 58, 65, 65, 74, 74, 83, 83, 100, 100, 106, 106, 112, 112, 119, 119, 141, 141, 145, 145, 152, 152, 158, 158, 161, 161, 168, 168, 177, 177, "…", 3336, 3336, 3390, 3390, 3403, 3403, 3451, 3451, 3461, 3461]}, "(0, 0, ζ)": {"ζ = 0": [0, 0, 0, 67, 69, 81, 85, 87, 89, 90, 98, 107, 119, 121, 121, 133, 135, "…", 3405, 3451, 3453, 3455, 3472], "ζ = 1/4*": [24, 26, 44, 64, 69, 76, 78, 82, 91, 95, 97, 105, 116, 118, 121, "…", 3403, 3451, 3452, 3458, 3470], "ζ = 1/2": [46, 46, 54, 54, 71, 71, 79, 79, 88, 88, 105, 105, 111, 111, 127, 127, 135, 135, 140, 140, 146, 146, 166, 166, 170, 170, 174, 174, 180, 180, "…", 3349, 3349, 3389, 3389, 3399, 3399, 3451, 3451, 3464, 3464]}}, "density_of_states": {"bin_width_cm-1": 200, "percent_of_modes": [19, 24, 3, 9, 9, 4, 6, 6, 6, 0, 0, 0, 0, 0, 0, 4, 6, 3]}, "mean_frequency_cm-1": 998, "mean_frequency_by_element_cm-1": {"Ni": 218, "H": 1682, "C": 916, "O": 472}, "debye_temperature_of_the_mean_frequency_K": 1915, "widest_gap_cm-1": 1333, "branch_groups": [{"branches": 82, "range_cm-1": [0, 422], "kinetic_energy_percent": {"O": 66, "Ni": 14, "C": 12}}, {"branches": 2, "range_cm-1": [440, 450], "kinetic_energy_percent": {"O": 71, "Ni": 22}}, {"branches": 8, "range_cm-1": [622, 663], "kinetic_energy_percent": {"H": 94}}, {"branches": 4, "range_cm-1": [707, 744], "kinetic_energy_percent": {"H": 86, "O": 11}}, {"branches": 4, "range_cm-1": [773, 793], "kinetic_energy_percent": {"O": 54, "H": 31, "C": 15}}, {"branches": 8, "range_cm-1": [800, 843], "kinetic_energy_percent": {"H": 53, "O": 38}}, {"branches": 4, "range_cm-1": [886, 901], "kinetic_energy_percent": {"H": 78, "O": 18}}, {"branches": 4, "range_cm-1": [959, 976], "kinetic_energy_percent": {"H": 87, "O": 10}}, {"branches": 4, "range_cm-1": [1068, 1069], "kinetic_energy_percent": {"H": 58, "C": 36}}, {"branches": 4, "range_cm-1": [1075, 1077], "kinetic_energy_percent": {"H": 58, "C": 36}}, {"branches": 4, "range_cm-1": [1368, 1374], "kinetic_energy_percent": {"O": 50, "C": 36, "H": 14}}, {"branches": 8, "range_cm-1": [1391, 1407], "kinetic_energy_percent": {"H": 43, "O": 35, "C": 22}}, {"branches": 4, "range_cm-1": [1416, 1422], "kinetic_energy_percent": {"H": 76, "O": 18}}, {"branches": 12, "range_cm-1": [1573, 1667], "kinetic_energy_percent": {"C": 44, "H": 39, "O": 17}}, {"branches": 4, "range_cm-1": [1676, 1695], "kinetic_energy_percent": {"H": 87}}, {"branches": 4, "range_cm-1": [3028, 3030], "kinetic_energy_percent": {"H": 92}}, {"branches": 4, "range_cm-1": [3055, 3056], "kinetic_energy_percent": {"H": 92}}, {"branches": 8, "range_cm-1": [3296, 3367], "kinetic_energy_percent": {"H": 94}}, {"branches": 4, "range_cm-1": [3387, 3414], "kinetic_energy_percent": {"H": 94}}, {"branches": 4, "range_cm-1": [3448, 3492], "kinetic_energy_percent": {"H": 94}}], "zero_point_energy_meV_per_atom": 185.7, "vibrational_free_energy_meV_per_atom": {"50 K": 186, "100 K": 184, "200 K": 178, "298 K": 167, "600 K": 108, "1000 K": -10}, "vibrational_entropy_J_per_K_mol_atoms": {"50 K": 1.0, "100 K": 3.5, "200 K": 8.9, "298 K": 13.2, "600 K": 23.5, "1000 K": 33.0}, "isochoric_heat_capacity_J_per_K_mol_atoms": {"50 K": 2.1, "100 K": 5.6, "200 K": 9.8, "298 K": 12.3, "600 K": 17.0, "1000 K": 20.1}, "isochoric_specific_heat_at_298_K_J_per_g_K": 0.995, "mean_on_site_force_constant_N_per_m": {"Ni": 219, "H": 244, "C": 934, "O": 479}, "rms_displacement_along_one_axis_at_298_K_Å": {"Ni": 0.102, "H": 0.195, "C": 0.126, "O": 0.134}, "rms_displacement_along_one_axis_at_0_K_Å": {"Ni": 0.045, "H": 0.141, "C": 0.066, "O": 0.069}, "rms_displacement_by_axis_at_298_K_Å": {"Ni": {"a": 0.099, "b": 0.105, "c": 0.1}, "H": {"a": 0.177, "b": 0.202, "c": 0.207}, "C": {"a": 0.121, "b": 0.125, "c": 0.133}, "O": {"a": 0.122, "b": 0.144, "c": 0.132}}}, "ground_state": {"method": "r²SCAN+U+rVV10", "program": "dft", "energy_above_hull_meV_per_atom": 80, "magnetic_order": "antiferromagnetic"}, "notes_on_the_results": {"notes": ["The zone's boundary is listed only where a wave doubles the cell. The softest mode there has 55% of its kinetic energy on O, 30% on Ni and 12% on C.", "The forces are those of its calculated antiferromagnetic order at 0 K.", "The remaining notes are on the crystal's structure and ground state.", "In rougher runs, whose k-points may differ, another magnetic order lies only 1.8 meV per Ni above the one that is given, and has a gap in r²SCAN+U+rVV10 that is about 0.3 eV narrower."]}, "run_times": {"this_property": ["r²SCAN+U+rVV10 single point, 415 runs (spin-polarised): from 40 s (60 atoms, 32 k-points) to 3.8 min (120 atoms, 16 k-points) on 16 vCPUs, summing to 13 h.", "PBEsol+U single point, 2 runs (60 atoms, spin-polarised): 18 s (24 k-points) and 33 s (72 k-points) on 16 vCPUs (Intel Xeon).", "PBEsol+U relaxation (60 atoms, 24 k-points, spin-polarised, 8 steps): 54 s on 16 vCPUs (Intel Xeon).", "PBEsol+U single point with band energies, 2 runs (60 atoms, 72 k-points, spin-polarised): 46 s (bands at 45 k-points) and 1.9 min (bands at 95 k-points) on 16 vCPUs.", "PBEsol+U DFPT permittivity and Born charges with their ground state (60 atoms, 16 k-points, further k-points of its own for the field's response, spin-polarised): 2.8 min on 16 vCPUs (Intel Xeon).", "phonopy, phonon spectrum and thermal properties from given force constants (60 atoms): 20 s on 4 vCPUs (AMD EPYC).", "phonopy, phonon density of states from given force constants (60 atoms): 6 s on 4 vCPUs (AMD EPYC).", "phonopy, phonon dispersion from given force constants (60 atoms): 4 s on 4 vCPUs (AMD EPYC).", "Together these used 203 vCPU-hours."]}}